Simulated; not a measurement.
{"formula": "TbHP4O12", "space_group": "P2_1/c", "property": "band gap", "method": {"name": "HSE06, without phonons or spin–orbit coupling", "program": "our DFT code"}, "notes": ["HSE06's band edges were sought on its k-mesh, at points where the ground state's bands lie at or near their edges, and where its own levels pointed to a narrower gap. So a place that symmetry doesn't fix is usually taken from those bands, and is only rough.", "Real 4f levels can lie within the gap, and absorb light below it.", "Coordinates of k are in the reciprocal axes of the conventional cell.", "The remaining notes are on the crystal's structure and ground state.", "Tb is calculated as trivalent, with its 4f electrons held in the core, so their moment and levels are left out. Its PAW file is pslibrary's, regenerated with an added f projector that was set by agreement with VASP."], "values": {"band_gap_eV": 7.71, "gap_type": "indirect, but nearly direct", "valence_top_at": "near k = (0.44, 0.37, 0.03)", "conduction_bottom_at": "Γ", "least_direct_gap_eV": 7.73, "least_direct_gap_at": "Γ"}, "structure": {"cell": {"a": 13.694, "b": 7.142, "c": 9.68, "beta": 101.39}, "sites": [["Tb", "4e", 0.23, 0.0577, 0.0601], ["H", "4e", 0.2898, 0.6378, 0.9461], ["P", "4e", 0.0941, 0.1022, 0.7121], ["P", "4e", 0.1122, 0.7128, 0.7949], ["P", "4e", 0.3995, 0.15, 0.8106], ["P", "4e", 0.4011, 0.6788, 0.1267], ["O", "4e", 0.0149, 0.6755, 0.8572], ["O", "4e", 0.0813, 0.619, 0.1876], ["O", "4e", 0.1156, 0.1414, 0.8664], ["O", "4e", 0.1347, 0.5497, 0.7106], ["O", "4e", 0.1628, 0.1697, 0.6225], ["O", "4e", 0.1912, 0.7269, 0.4174], ["O", "4e", 0.3342, 0.6846, 0.675], ["O", "4e", 0.3385, 0.0782, 0.9092], ["O", "4e", 0.3544, 0.5753, 0.9897], ["O", "4e", 0.3591, 0.2124, 0.2002], ["O", "4e", 0.4444, 0.5261, 0.2388], ["O", "4e", 0.4992, 0.729, 0.5948]], "relaxed_in": "r²SCAN", "starting_structure": "a measured one from the Crystallography Open Database"}, "ground_state": {"method": "r²SCAN", "program": "our DFT code", "energy_above_hull_meV_per_atom": 0, "band_gap_eV": 6.52, "magnetic_order_without_4f_moments": "none"}, "notes_on_the_results": {"notes": ["The remaining notes are on the crystal's structure and ground state.", "Tb's filled 4f level can really lie above the anions' bands, and narrow the gap greatly. Tb₂O₃'s measured optical gap is 3.8 eV (quoted by Gillen et al., arXiv:1208.0503), while in our test HSE06 gave 5.1 with Tb's 4f shell frozen."], "on_the_method": {"known_error": "In our tests on 19 crystals other than halides to which it gave over 6 eV, HSE06 missed the measured gap, mostly an edge of absorption, by 0.65 eV on average, and was usually too narrow."}}, "run_times": {"this_property": ["Our DFT code, HSE06 single point with band energies (72 atoms, 9 k-points, bands at 9 k-points): 13 min on 32 vCPUs (AMD EPYC)."]}}